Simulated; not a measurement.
{"formula": "La2CuAlSe5", "space_group": "Cmc2_1", "property": "spin–orbit splittings at the band edges", "method": {"name": "r²SCAN with spin–orbit coupling", "program": "dft", "known_error": "In our tests on 11 semiconductors with no atom heavier than tellurium, r²SCAN's split-off energies were typically 5% under the measured ones (in Carrier and Wei, arXiv:cond-mat/0403409), while its gaps are usually too narrow, and its spin splittings have had only one test against measurement (Sakano et al., arXiv:1205.3005)."}, "notes": ["The bands, and so the gap, were made self-consistent with spin–orbit coupling, with no atom moved.", "Coordinates of k are in the reciprocal axes of the conventional cell.", "The remaining notes are on the crystal's structure and ground state.", "r²SCAN puts Cu's and Ag's filled d levels too high, so such a compound's gap is typically 0.6 to 1.1 eV too narrow, and can close."], "structure": {"cell": {"a": 4.162, "b": 18.023, "c": 11.645}, "sites": [["La", "4a", 0, 0.1131, 0], ["La", "4a", 0, 0.1199, 0.3792], ["Cu", "4a", 0, 0.2519, 0.5667], ["Al", "4a", 0, 0.4049, 0.2119], ["Se", "4a", 0, 0.0419, 0.6315], ["Se", "4a", 0, 0.3035, 0.3511], ["Se", "4a", 0, 0.311, 0.0443], ["Se", "4a", 0, 0.3575, 0.686], ["Se", "4a", 0, 0.4917, 0.3885]], "relaxed_in": "r²SCAN", "starting_structure": "a calculated one from the Alexandria database"}, "values": {"r²SCAN_gap_without_the_coupling_eV": 1.17, "r²SCAN_gap_with_the_coupling_eV": 1.14, "valence_top_at": "Γ", "conduction_bottom_at": "zone-boundary point k = (0, 1, 0)", "valence_spin_splitting_meV": 0, "valence_spin_splitting_coefficient_α_eV_Å": 0.18, "conduction_spin_splitting_meV": 0, "conduction_spin_splitting_coefficient_α_eV_Å": "under 0.05"}, "ground_state": {"method": "r²SCAN", "program": "dft", "energy_above_hull_meV_per_atom": 29, "magnetic_order": "none"}, "notes_on_the_results": {"notes": ["Without the coupling, neither edge is a threefold level that lies clear of the other bands, so no split-off energy is given.", "Spins at the valence edge: the band's two branches lie within 1 meV of each other. Near Γ they part by 2αk, with a linear coefficient α of 0.18 eV Å along [0 1 0] and next to nothing across it. The spins keep mostly to one axis, along [1 0 0]. Their component along it makes up 99% of their squared length, with each direction of k weighted by its splitting squared. Rashba's pattern makes up 40% of the spins' squared length, with the same weights.", "Spins at the conduction edge: the band's two branches lie within 1 meV of each other. Near the zone-boundary point k = (0, 1, 0) they have no splitting that is linear in k, or one with a coefficient under 0.05 eV Å. The fit gives about 0.046, which is too small to be resolved here."]}, "run_times": {"this_property": ["r²SCAN+SOC single point with band energies (18 atoms, 24 k-points, with a search for the band edges over many further k-points): 2.1 min on 16 vCPUs (AMD EPYC)."]}}